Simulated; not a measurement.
{"film": "amorphous InGaZnO₄ (cooled at 270 K/ps)", "defect": "one added H", "method": "Plane-wave PAW DFT in VASP 6.6.1, with the potentials In_d, Ga_d_GW, Zn, O and H, at 450 eV, in a periodic amorphous cell of about 72 metal atoms, made self-consistent at the one k-point (¼, ¼, ¼). Each run begins with a rough one in PBEsol, which in a charged cell gives a BRMIX warning, as it starts from neutral atoms. Every run is a single point at a structure that r²SCAN relaxed in our DFT code, in a cell that a learned potential had quenched. A defect's structure is a minimum from a search about one site. It needn't be the lowest there, nor its charge the stable one. The cell has one defect for about 100 O, and a uniform background cancels any charge. Its O are matched to the perfect film's by the least movement, which also names any vacant site, and a distance from the defect is from the nearest of that site and its H. r²SCAN and LAK are meta-GGAs, and HSE06 is a screened hybrid. A shift is a core electron's binding energy, as XPS sees it, less its element's mean in the perfect cell. An initial-state shift has no hole, and is that of the depth of r²SCAN's 1s level, for the metals too. A shift with the hole comes from the cost in total energy of taking an electron from one atom's O 1s, In 3d, Ga 2p or Zn 2p shell and out of the cell, while the valence electrons relax, without spin, and the atoms and the other core electrons are held. That cost less the 1s level's depth is set against its mean over eight O, or two atoms of that metal, drawn at random from the perfect cell, and the difference is added to the initial-state shift. A defect's cell is aligned with the perfect one on the levels of the half of the atoms that lie furthest from the defect. The atoms described are any hydroxyl's O, the nearest metal to any H on metal and, where electrons are trapped, the nearby metal or pair of metals whose spheres gain most s electrons in r²SCAN. Beside an H, those must also match the metals that hold the electrons in our DFT code. If that leaves no O or no metal, the most changed one is added, which is that within 4 Å whose 1s level the defect moves most, up or down. In, Ga and Zn count as bonded to O within 2.65, 2.35 and 2.5 Å, and to H within 2.45, 2.2 and 2.25, and H to O within 1.3.", "film's_making": "The film is modelled by 8 cubic, periodic and stoichiometric cells of 168 atoms, with no surface and no hydrogen of their own. A learned potential cooled each from a melt, at 270 K/ps from 1,900 to 700 K, at no pressure. r²SCAN relaxed the cells to zero pressure, though a cube keeps a shear stress of about 1 GPa, and aged them: it put a vacancy (neutral, and +2) or a proton at each O, or a hydride beside each metal atom, relaxed, undid that and relaxed again, and kept any form that was over 0.04 eV lower with no O–O or metal–metal bond. A wider search can still find lower ones. A sputtered or ALD film isn't made so, and its structure may differ.", "known_errors": "An initial-state shift can have the wrong sign beside a defect: in our first 450 or so defects, r²SCAN's hole added 0.4 to 1.0 eV at a hydroxyl, and took 0.3 to 1.0 eV from a metal with trapped electrons, 0.2 ± 0.1 from a hydride's metal and 0.1 ± 0.2 from an O beside a vacancy. Beside a charged defect that was alone, with no free carriers, the shifts would be roughly 0.2 eV higher for each positive charge and lower for each negative one, which can be 100% of them, and that isn't added. The few drawn atoms leave the zero of the shifts with a hole unsure by about 0.04 eV, or 8% of a shift of 0.5 eV. In five defects' cells, a cutoff of 600 eV or four k-points moved r²SCAN's shifts by at most 0.01 eV, or 2% of their mean size. Between gases, such shifts were within about 5% of those of PySCF with all electrons, though each metal had only two or three gases. No larger cell was tried, and no second code has repeated a film.", "lab_check": "Against hydroxyls' measured O 1s shifts in eight crystalline hydroxides and oxyhydroxides, r²SCAN's were 14% (0.16 eV) off on average, mostly too small, which passes our bar of 25%. LAK's and HSE06's were 12% off. In amorphous InGaZnO₄, ZnGa₂O₄ and ZnAl₂O₄, seven separations of O 1s from a metal's line, less the same in that metal's own oxide, were 92% (0.23 eV) off in r²SCAN, which misses that bar, though the sources themselves scatter by 0.1 to 0.3 eV. The shifts of metal–metal bonds in GaSe and InSe had the right sign and were 33% too small, but are too few for a test. No shift at a vacancy or a hydride was checked.", "series": "XPS shifts: added H atoms in amorphous InGaZnO₄ (cooled at 270 K/ps)", "cell": {"name": "cell 7, site 73", "atoms_with_no_defect": "In24 Ga24 Zn24 O96", "side_Å": 12.9, "film's_density_g/cm³": 5.75}, "charge": "−1", "hydrogen_is": "H on metal", "atoms_within_4_Å_of_the_defect_or_described_below,_by_their_numbers_in_this_cell,_xyz_in_Å": "H 168: 0.00 0.00 0.00; Ga 39: 0.88 -1.39 -0.49; In 10: -0.93 1.49 0.90; O 128: -0.75 -2.12 -0.99; O 118: 1.92 -0.11 -1.56; O 89: 0.11 0.40 2.49; In 3: -2.40 -0.68 -1.10; O 106: 1.24 -2.14 1.22; O 158: 1.98 1.89 0.69; O 87: -0.59 2.69 -0.76; O 165: -2.77 0.66 0.46; O 73: -1.49 0.64 -2.48; Ga 25: 2.35 1.69 -1.10; Ga 26: 1.81 1.05 2.35; In 12: 0.00 -1.66 2.86; Ga 34: -0.29 2.11 -2.62; O 76: 1.99 -2.76 -1.49; Ga 24: -1.71 -3.37 -0.06; O 149: 1.53 2.56 -2.53", "about_this_form": ["This form came from a search for H on metal, which usually isn't the lowest at this charge: in r²SCAN a hydroxyl beside a metal–metal bond is often lower."], "atoms": [{"line": "O 1s of atom 89", "is": "the most changed O within 4 Å", "neighbours_(and_how_many_O_each_metal_has)": "Ga at 1.83 Å (4 O), In at 2.10 Å (4 O), In at 2.19 Å (4 O)", "from_the_defect_Å": 2.53, "in_the_perfect_film": "Ga at 1.84 Å (4 O), In at 2.12 Å (4 O), In at 2.16 Å (5 O)", "moved_from_there_Å": 0.55, "initial-state_shift_in_r²SCAN_eV": 0.04, "of_which_the_change_from_the_perfect_film_eV": -0.44, "shift_with_the_hole_eV": {"r²SCAN": 0.04, "LAK": 0.05, "HSE06": 0.08}}, {"line": "Ga 2p of atom 39", "is": "the nearest metal to an H on metal", "neighbours": "O at 1.85, 1.90, 1.97 and 2.02 Å; H at 1.72 Å; nearest metal Ga at 2.88 Å", "from_the_defect_Å": 1.72, "in_the_perfect_film": "O at 1.83, 1.86, 1.89 and 1.91 Å; nearest metal Ga at 2.84 Å", "moved_from_there_Å": 0.26, "initial-state_shift_in_r²SCAN_eV": 0.41, "of_which_the_change_from_the_perfect_film_eV": -0.22, "shift_with_the_hole_eV": {"r²SCAN": 0.16, "LAK": 0.18, "HSE06": 0.16}}], "other_atoms_within_4_Å": {"columns": "the atom (and its neighbours), its distance from the defect in Å, its initial-state shift in r²SCAN, and the change in that from the perfect film, in eV", "rows": ["In 10 (4 O and 1 H, was 4 O) 1.97 -0.17 -0.23", "O 128 (InGa2) 2.45 -0.05 -0.43", "O 118 (Ga3Zn, was Ga2Zn) 2.48 0.40 -0.17", "In 3 (6 O) 2.73 -0.40 0.06", "O 106 (In2Ga) 2.75 0.31 0.05", "O 158 (Ga2Zn) 2.82 0.10 0.03", "O 87 (In2Ga) 2.86 -0.69 -0.34", "O 165 (In2Zn) 2.88 -0.74 -0.23", "O 73 (In2Ga2) 2.96 -0.03 -0.04", "Ga 25 (4 O) 3.09 0.17 0.01", "Ga 26 (4 O) 3.14 0.16 -0.07", "In 12 (4 O, was 5 O) 3.31 0.44 -0.06", "Ga 34 (5 O) 3.38 0.01 -0.06", "O 76 (InGa2Zn) 3.71 0.34 -0.36", "Ga 24 (4 O) 3.78 -0.02 -0.33", "O 149 (InGa2) 3.91 0.10 -0.03"]}, "initial-state_shifts_in_r²SCAN_of_the_cell's_96_O": {"mean_change_from_the_perfect_film_of_the_10_within_4_Å_eV": -0.2, "greatest_eV": {"here": 0.68, "at_the_same_sites_in_the_perfect_film": 0.7}, "number_over_+0.8_eV": {"here": 0, "at_the_same_sites_in_the_perfect_film": 0}}, "rough_addition_to_the_shifts_beside_the_defect_if_it_were_alone,_with_no_background_or_free_carriers,_as_a_point_charge_in_the_film's_calculated_static_permittivity_eV": -0.21, "mean_seconds_for_one_hole_on_16_vCPUs,_with_the_last_two_starting_from_r²SCAN's_orbitals": {"the start in PBEsol": 250, "r²SCAN": 381, "LAK": 444, "HSE06": 2649}, "run_times": ["r²SCAN ground state, with core levels and field gradients, in VASP, 2 runs (168 to 169 atoms): 679 to 680 s each on 16 vCPUs (AMD EPYC).", "single points with a core hole in r²SCAN, then LAK, then HSE06, in VASP, 2 runs (169 atoms): 2,775 to 4,673 s each on 16 vCPUs (AMD EPYC).", "LAK ground state, with core levels and field gradients, in VASP (169 atoms): 764 s on 16 vCPUs (Intel Xeon).", "HSE06 ground state, with core levels and field gradients, in VASP (169 atoms): 2,926 s on 16 vCPUs (Intel Xeon)."]}